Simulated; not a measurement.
{"formula": "C24H26Cl14N4Si", "space_group": "C2/m", "property": "Bader charges", "method": {"name": "r²SCAN+rVV10, with Bader's analysis of the density", "program": "our DFT code", "known_error": "In our tests on over 100 crystals, our DFT code's and VASP's mean charges of an element differed by 0.01 e in the median, and by about 0.3 e at most, in perchlorates, where our DFT code's match a calculation with all the electrons."}, "notes": ["Sites are numbered by element in the order of the structure's list, and are given only where an element's atoms differ by 0.05 e or more.", "A Bader charge is not an oxidation state: in a salt it's usually smaller, and in an alloy it also counts how the atoms share the space.", "Our own script averages the atoms' charges, and gives any maximum of the density on a bond between two like atoms of a non-metal or metalloid to those atoms.", "The remaining notes are on the crystal's structure and ground state.", "In a crystal of molecules, the gap in r²SCAN+rVV10 was typically 35 to 45% narrower than by G₀W₀ in our tests."], "values": {"mean_charges_e": {"N": -1.51, "H": 0.07, "Si": 3.03, "C": 0.21, "Cl": -0.28}, "charges_of_unlike_sites_e": {"H1": 0.15, "H2": 0.12, "H3": -0.69, "H4": 0.1, "H5": 0.16, "H6": 0.08, "H7": 0.14, "H8": 0.08, "H9": 0.12, "H10": 0.24, "C1": -0.01, "C2": 0.49, "C3": 0.01, "C4": 0.45, "C5": -0.01, "C6": -0.01, "C7": 0.48, "C8": 0.0, "C9": 0.33, "Cl1": -0.77, "Cl2": -0.2, "Cl3": -0.2, "Cl4": -0.21}, "mean_basin_volumes_Å3": {"N": 12.5, "H": 6.1, "Si": 3.5, "C": 10.5, "Cl": 31.6}}, "structure": {"cell": {"a": 10.425, "b": 14.852, "c": 12.056, "beta": 100.97}, "sites": [["N", "4g", 0, 0.1326, 0], ["N", "4i", 0.1321, 0, 0.1411], ["H", "4g", 0, 0.3917, 0], ["H", "4i", -0.0102, 0, 0.2391], ["H", "4i", 0.1047, 0, 0.9331], ["H", "4i", 0.151, 0, 0.4219], ["H", "4i", 0.2843, 0, 0.0527], ["H", "4i", 0.3889, 0, 0.4154], ["H", "4i", 0.4574, 0, 0.2263], ["H", "8j", 0.15, 0.3051, 0.8997], ["H", "8j", 0.1461, 0.1372, 0.906], ["H", "8j", 0.1878, 0.3813, 0.2554], ["Si", "2a", 0, 0, 0], ["C", "4g", 0, 0.3188, 0], ["C", "4i", 0.0944, 0, 0.2417], ["C", "4i", 0.1843, 0, 0.3421], ["C", "4i", 0.2602, 0, 0.1367], ["C", "4i", 0.3166, 0, 0.338], ["C", "4i", 0.3553, 0, 0.234], ["C", "8j", 0.082, 0.1781, 0.9467], ["C", "8j", 0.0838, 0.2711, 0.9448], ["C", "8j", 0.2203, 0.3338, 0.3244], ["Cl", "4i", 0.3373, 0, 0.859], ["Cl", "8j", 0.1129, 0.1437, 0.6207], ["Cl", "8j", 0.124, 0.3504, 0.4289], ["Cl", "8j", 0.2009, 0.2221, 0.2715]], "relaxed_in": "r²SCAN+rVV10", "starting_structure": "a measured one from the Crystallography Open Database"}, "ground_state": {"method": "r²SCAN+rVV10", "program": "our DFT code", "energy_above_hull_meV_per_atom": 312, "magnetic_order": "none"}, "run_times": {"this_property": ["Our DFT code, r²SCAN+rVV10 single point with Bader charges (69 atoms, 45 k-points): 50 s on 16 vCPUs (AMD EPYC)."]}}